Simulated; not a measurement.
{"formula": "Ga3AsSe3", "space_group": "Cm", "property": "piezoelectric response", "method": {"name": "r²SCAN+rVV10, from the Berry phases and stresses of strained cells, the Born charges and the vibrations at Γ, at 0 K, with the response to a field in r²SCAN", "program": "dft", "known_error": "In our tests of r²SCAN on three crystals like wurtzite, d₃₃ was 2 to 20% from the measured one, and a soft crystal's coefficients, or those whose electrons' and atoms' parts largely cancel, can be much further off."}, "notes": ["The coefficients are the independent ones of one domain, in Voigt's notation, with x along a and y in the plane of a and b. e is for a held strain, and d for a free crystal. Both change sign in the inverted crystal."], "caution": "The crystal's structure or ground state is in some doubt; see the notes after the results.", "values": {"largest_longitudinal_e_C_per_m2": 0.26, "largest_longitudinal_d_pC_per_N": 3.6, "largest_shear_d_pC_per_N": 6.9, "size_of_hydrostatic_d_pC_per_N": 2.4, "largest_longitudinal_g_mV_m_per_N": 34.6, "largest_thickness_coupling_k2_percent": 0.8, "largest_shear_thickness_coupling_k2_percent": 1.0, "largest_clamped_film_e31f_C_per_m2": 0.15, "largest_harvesting_figure_GPa": 0.24, "e_C_per_m2": {"e11": 0.09, "e12": 0.13, "e13": 0.01, "e15": 0.09, "e24": 0.17, "e26": 0.13, "e31": 0.07, "e32": 0.13, "e33": 0.04, "e35": -0.02}, "d_pC_per_N": {"d11": 0.9, "d12": 0.9, "d13": 0.1, "d15": 3.7, "d24": 4.0, "d26": 5.6, "d31": 0.6, "d32": 1.2, "d33": -0.3, "d35": -1.2}, "elastic_constants_GPa": {"C11": 98.0, "C12": 13.2, "C13": 22.0, "C22": 110, "C23": 28.5, "C33": 88.1, "C44": 34.6, "C55": 24.8, "C66": 18.9, "C15": -1.8, "C25": 4.7, "C35": -12.5, "C46": 5.5}}, "structure": {"cell": {"a": 12.975, "b": 3.88, "c": 6.787, "beta": 99.2}, "sites": [["Ga", "2a", 0, 0, 0], ["Ga", "2a", 0.2313, 0, 0.7664], ["Ga", "2a", 0.4937, 0, 0.5056], ["As", "2a", 0.4231, 0, 0.8157], ["Se", "2a", 0.1821, 0, 0.0816], ["Se", "2a", 0.6821, 0, 0.5427], ["Se", "2a", 0.9213, 0, 0.3095]], "relaxed_in": "r²SCAN+rVV10", "starting_structure": "a calculated one, made by putting other elements into a structure from the Materials Project or the Crystallography Open Database and relaxing it with the learned potential PET-OMat"}, "ground_state": {"method": "r²SCAN+rVV10", "program": "dft", "energy_above_hull_meV_per_atom": 10, "magnetic_order": "none"}, "notes_on_the_results": {"notes": ["The longitudinal e is largest in size along (x, y, z) = (0.50, 0.75, 0.43), at +0.26 C/m². Of that, +0.63 comes from the electrons with the atoms held, and −0.37 from the atoms' shifts.", "A plate's most nearly longitudinal thickness vibration has a coupling k² of up to 0.8%, with the plate's normal along (x, y, z) = (0.65, 0.65, 0.41). Along it, the static permittivity with the cell held is 11.4, and the stiffness against stretching is 84 GPa. A shear thickness vibration's k² is up to 1.0%, with the normal along b. Its motion is along (x, y, z) = (0.31, 0.00, 0.95), with an e of 0.20 C/m² in size and a stiffness at zero field of 36.3 GPa. The static permittivity along that normal is 13.0.", "In a film that its substrate holds in the plane, the transverse coefficient e₃₁,f, which is the charge on its faces for a stretch in the plane, is up to 0.15 C/m² in size, with the film's normal along (x, y, z) = (0.59, 0.00, 0.80). With that normal, e₃₁,f is +0.15 C/m² for a stretch along (x, y, z) = (0.00, 1.00, 0.00), against 0.00 for one across that. Of the +0.15, +0.49 comes from the electrons with the atoms held, and −0.34 from the atoms' shifts, to which the vibration at 242 cm⁻¹ (53% Ga, 26% As and 21% Se, by kinetic energy) gives −0.18. The harvesting figure e₃₁,f²/ε is up to 0.24 GPa, with the normal along (x, y, z) = (0.59, 0.00, 0.80), where the film's relative permittivity is 10.2.", "In size, the largest longitudinal d is 3.6 pC/N, along (x, y, z) = (0.56, 0.75, 0.35). The largest voltage coefficient g of a plate with electrodes on its faces, which is d over the free crystal's permittivity, both along its normal, is 34.6 mV m/N, along (x, y, z) = (0.60, 0.71, 0.37). The largest shear coefficient of any cut is 6.9 pC/N in size, with the field along b, and the shear in a plane that contains the field. The hydrostatic coefficient, which is the polarisation that an equal pressure on all sides gives, is 2.4 pC/N in size.", "The remaining notes are on the crystal's structure and ground state.", "At its size, the gap in r²SCAN+rVV10 is typically 20 to 40% too narrow, by our tests, and can be under half the real one."]}, "run_times": {"this_property": ["r²SCAN+rVV10 finite-difference Γ-point phonons with their ground state (7 atoms, 128 k-points): 2.1 min on 16 vCPUs (Intel Xeon).", "r²SCAN DFPT permittivity and Born charges with their ground state (7 atoms, 128 k-points, 363-point k-mesh for the density and further k-points of its own for the field's response): 86 s on 16 vCPUs (AMD EPYC).", "r²SCAN+rVV10 single point with Berry-phase polarisation, 9 runs (7 atoms, 1,008 k-points): 19 to 70 s each on 16 vCPUs, summing to 5.9 min.", "Together these used 2.5 vCPU-hours."]}}